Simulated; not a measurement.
{"formula": "Li3YS3", "space_group": "R-3", "property": "spin–orbit splittings at the band edges", "method": {"name": "r²SCAN with spin–orbit coupling", "program": "dft", "known_error": "In our tests on 11 semiconductors with no atom heavier than tellurium, r²SCAN's split-off energies were typically 5% under the measured ones (in Carrier and Wei, arXiv:cond-mat/0403409), while its gaps are usually too narrow, and its spin splittings have had only one test against measurement (Sakano et al., arXiv:1205.3005)."}, "notes": ["The bands, and so the gap, were made self-consistent with spin–orbit coupling, with no atom moved.", "The crystal has an inversion, which with time reversal keeps every level twofold, so no band's spins are split.", "Coordinates of k are in the reciprocal axes of the conventional cell.", "The remaining notes are on the crystal's structure and ground state.", "The gap in r²SCAN is typically 20 to 30% too narrow, by our tests."], "structure": {"cell": {"a": 6.966, "c": 19.305}, "sites": [["Li", "18f", 0.0102, 0.3044, 0.1215], ["Y", "6c", 0, 0, 0.3336], ["S", "18f", 0.0042, 0.3658, 0.9164]], "relaxed_in": "r²SCAN", "starting_structure": "a calculated one from the Alexandria database"}, "values": {"r²SCAN_gap_without_the_coupling_eV": 3.39, "r²SCAN_gap_with_the_coupling_eV": 3.38, "valence_top_at": "Γ", "conduction_bottom_at": "zone-boundary point k = (0.5, 0, 0.5)", "valence_split_off_energy_eV": 0.095, "valence_spin_splitting_meV": 0, "valence_spin_splitting_coefficient_α_eV_Å": 0, "conduction_spin_splitting_meV": 0, "conduction_spin_splitting_coefficient_α_eV_Å": 0}, "ground_state": {"method": "r²SCAN", "program": "dft", "energy_above_hull_meV_per_atom": 20, "magnetic_order": "none"}, "notes_on_the_results": {"notes": ["Without the coupling, the valence edge at Γ has three levels within 134 meV. With it, the second pair of levels there lies 114 meV lower than the first, and the third 188 meV lower. That fits one threefold level which the crystal field has split, with a split-off energy of 95 meV, though the levels' orbitals weren't examined.", "Without the coupling, the conduction edge isn't a threefold level that lies clear of the other bands, so it gets no split-off energy."]}, "run_times": {"this_property": ["r²SCAN+SOC single point with band energies (14 atoms, 50 k-points, with a search for the band edges over many further k-points): 6 s on 16 vCPUs (AMD EPYC)."]}}